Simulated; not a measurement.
{"formula": "NaYbFeO3", "space_group": "C2/m", "property": "electric field gradients and quadrupole couplings", "method": {"name": "r²SCAN+U (U = 2.5 eV on Fe)", "program": "dft", "known_error": "In our tests on 74 crystals, none a known magnet or with a U, 83 quadrupole couplings lay typically 10% from the measured ones, but small ones can be far off, and in four salts with nearly degenerate d orbitals Fe's Mössbauer splittings were mostly 1.6 to 3 times too large."}, "notes": ["The gradients are for atoms at rest. Vzz is the tensor's principal value of largest size. A coupling is the size of eQVzz/h, for the isotope's tabulated quadrupole moment Q (Stone, IAEA, INDC(NDS)-0833, 2021). A site's number counts its element's sites in the structure's order.", "Spin–orbit coupling is left out, which can move the gradients at and beside Yb. In our tests it moved some heavy elements' by next to nothing, and Bi's in Bi₂Se₃ by over half.", "The gradients are those of the magnetic state, whose order, uneven filling of the orbitals or slight distortion can give a site a gradient or an asymmetry that the structure's symmetry forbids. Where it makes a site's atoms differ, the largest is given. An NQR line leaves out the hyperfine field of that order, which would split it.", "The remaining notes are on the crystal's structure and ground state.", "r²SCAN binds trivalent Yb too weakly, by about 0.6 eV for each Yb atom beyond its usual error, and divalent YbCl₂ by 0.4, in our tests against measurement. It also puts Yb's filled 4f levels too high, which narrows the gap of a compound of divalent Yb or closes it.", "The ground state's two gaps alone don't show whether spin–orbit coupling has inverted the bands.", "r²SCAN+U can choose the wrong magnetic order, or give one to a crystal that really has none.", "With a U, an order of the d orbitals can distort a crystal far more than it really does."], "caution": "Some of these results are doubtful; see the notes after them.", "structure": {"cell": {"a": 10.673, "b": 3.315, "c": 8.898, "beta": 115.04}, "sites": [["Na", "4i", 0.3294, 0, 0.1635], ["Yb", "2a", 0, 0, 0], ["Yb", "2c", 0, 0, 0.5], ["Fe", "4i", 0.3311, 0, 0.6674], ["O", "4i", 0.0112, 0, 0.2563], ["O", "4i", 0.338, 0, 0.4372], ["O", "4i", 0.3451, 0, 0.9014]], "relaxed_in": "r²SCAN+U (U = 2.5 eV on Fe)", "starting_structure": "a calculated one from the Open Quantum Materials Database"}, "values": {"sites": {"Na": {"Vzz_1e21_V_per_m2": 0.42, "asymmetry": 0.38, "Vzz_axis": "at 76° to its shortest bond (to O)", "isotope": "23Na", "quadrupole_coupling_size_MHz": 1.05, "highest_NQR_line_MHz": 0.536}, "Yb1": {"Vzz_1e21_V_per_m2": null}, "Yb2": {"Vzz_1e21_V_per_m2": null}, "Fe": {"Vzz_1e21_V_per_m2": 9.97, "asymmetry": 0.33}, "O1": {"Vzz_1e21_V_per_m2": -1.89, "asymmetry": 0.08, "isotope": "17O", "quadrupole_coupling_size_MHz": 1.17, "highest_NQR_line_MHz": 0.35}, "O2": {"Vzz_1e21_V_per_m2": -0.2, "asymmetry": 0.39, "isotope": "17O", "quadrupole_coupling_size_MHz": 0.122, "highest_NQR_line_MHz": 0.036}, "O3": {"Vzz_1e21_V_per_m2": 2.45, "asymmetry": 0.19, "isotope": "17O", "quadrupole_coupling_size_MHz": 1.52, "highest_NQR_line_MHz": 0.453}}}, "ground_state": {"method": "r²SCAN+U", "program": "dft", "energy_above_hull_meV_per_atom": 37, "magnetic_order": "ferromagnetic", "kind_of_order_is_decided_in_this_method": false}, "notes_on_the_results": {"notes": ["In 10²¹ V/m², Vzz comes out as +11.2 (asymmetry 0.18) at Yb1 and −14.7 (asymmetry 0.32) at Yb2. That isn't given as a value, since the f shell may be partly filled, and this calculation can't be relied on for which of its orbitals are filled.", "At Fe, O1, O2 and O3, a coarser mesh of k-points may change the gradient by up to a quarter, or by 0.04 × 10²¹ V/m² where it is small.", "The remaining notes are on the crystal's structure and ground state.", "The crystal's relaxation began in space group Cmcm with 12 atoms in the primitive cell, and didn't keep that symmetry.", "The lowest calculated mixture of competing phases rests on the fitted energy of Fe, with which that metal's compounds are usually off by 0.1 eV for each of its atoms, and seldom by over 0.3. Alloys and other metal-rich compounds of Fe are left out in r²SCAN+U, and one of them might lower the mixture.", "The magnetic order is undecided, since the lowest states are too close to rank with confidence.", "The electrons with a U may settle in several states, and this is the lowest that a search found in this cell.", "The crystal comes out as a metal with its U, which suits insulators: a U favours moments, and an order of charges or orbitals that would open a gap can be missed."]}, "run_times": {"this_property": ["r²SCAN+U single point with electric field gradients, 2 runs (12 atoms, spin-polarised): 1.8 min (600 k-points) and 4.1 min (1,458 k-points) on 16 vCPUs (Intel Xeon)."]}}